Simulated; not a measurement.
{"formula": "In2S3", "space_group": "I4_1/amd", "property": "surface energy and band edges", "of": {"face": "(1 1 0)", "termination": "half a plane of In, with In3S6 at 1.36 Å beneath it as cut"}, "method": {"name": "r²SCAN on a slab, with HSE06 for the band edges that are marked so", "program": "dft", "known_error": "In our tests on ten faces, ionisation energies were on average 0.4 eV off in HSE06 and 0.8 in r²SCAN, and up to 1.1 and 1.7 too low (MgO), and seven faces' affinities 0.3 and 0.4 eV off on average, and up to 0.9 and 1.2; the surface energy is untested."}, "notes": ["The band edges are the crystal's own, and leave out the face's states in the gap.", "The cut leaves half of one plane on each side, and a face that ends in a whole plane can have very different values.", "The cut breaks 9.0 In–S (2.48 to 2.71 Å) bonds per nm², for the two new faces together.", "The slab is bare and stoichiometric. A learned potential (PET-OMat) chose its cut and starting positions, from which r²SCAN relaxed it, with its middle held. A reconstruction may have been missed.", "The remaining notes are on the crystal's structure and ground state.", "The gap in r²SCAN is typically 20 to 30% too narrow, by our tests."], "caution": "Some of these results are doubtful; see the notes after them.", "values": {"surface_energy_J_per_m2": 0.4, "ionisation_energy_eV": 6.46, "electron_affinity_eV": 5.06, "ionisation_energy_hse06_eV": 6.84, "electron_affinity_hse06_eV": 4.97, "gap_at_face_eV": 1.15, "filled_surface_states_above_valence_top_eV": 0.25, "tensile_surface_stress_averaged_over_directions_N_per_m": 0.1, "outer_atoms_move_out_from_slab_middle_A": {"In": -1.37}}, "structure": {"origin_choice": 2, "cell": {"a": 7.678, "c": 32.653}, "sites": [["In", "8c", 0, 0, 0], ["In", "8e", 0, 0.25, 0.2045], ["In", "16h", 0, 0.018, 0.6679], ["S", "16h", 0, 0.0066, 0.7493], ["S", "16h", 0, 0.0118, 0.0778], ["S", "16h", 0, 0.0217, 0.4129]], "relaxed_in": "r²SCAN", "starting_structure": "a measured one from the Crystallography Open Database", "slab": {"atoms": 120, "thickness_A": 16.3, "surface_cell": {"a": 10.86, "b": 17.21, "gamma": 108.4}}}, "ground_state": {"method": "r²SCAN", "program": "dft", "energy_above_hull_meV_per_atom": 0, "magnetic_order": "none"}, "notes_on_the_results": {"notes": ["Relaxing forms new In–S bonds of 2.52 Å in place of severed ones.", "It moves In atoms by up to 2.1 Å, so the values are of a face that has rearranged, and may no longer end as it was cut.", "Another cut of this face gives 0.38 J/m²."]}, "run_times": {"this_property": ["The learned potential PET-OMat, first guess at the structure, which DFT may not use (40 atoms): 12 s on 4 vCPUs (AMD EPYC).", "The learned potential PET-OMat, screening and relaxations of candidate slabs, 4 runs: from 1.8 min (at most 128 atoms, 1 face) to 7.4 min (at most 128 atoms, 12 faces) on 16 vCPUs (AMD EPYC), summing to 17 min.", "r²SCAN relaxation in a fixed cell, 8 runs (cell with vacuum): from 11 s (40 atoms, 9 k-points, 4 steps) to 1.8 min (120 atoms, 2 k-points, 7 steps) on 16 vCPUs, summing to 6.7 min.", "r²SCAN single point, 5 runs (40 atoms): from 14 s (4 k-points, cell with vacuum) to 27 s (20 k-points) on 4 vCPUs (AMD EPYC), summing to 1.7 min.", "r²SCAN single point, 13 runs: from 16 s (80 atoms, 9 k-points, cell with vacuum) to 4.0 min (120 atoms, 20 k-points, cell with vacuum) on 16 vCPUs, summing to 15 min.", "r²SCAN single point with band energies, 5 runs: from 12 s (40 atoms, 25 k-points, bands at 1 k-point) to 5.1 min (120 atoms, 4 k-points, bands at 12 k-points, cell with vacuum) on 16 vCPUs (AMD EPYC), summing to 13 min.", "r²SCAN single point with band energies (40 atoms, 9 k-points, bands at 1 k-point): 11 s on 4 vCPUs (AMD EPYC).", "HSE06 single point with band energies (40 atoms, 9 k-points, bands at 1 k-point): 25 s on 32 vCPUs (AMD EPYC).", "HSE06 single point (40 atoms, 4 k-points, cell with vacuum): 4.9 min on 16 vCPUs (AMD EPYC).", "HSE06 single point, 3 runs (80 atoms, 2 k-points, cell with vacuum): 15 to 61 min each on 32 vCPUs, summing to 1.9 h.", "Together these used 75 vCPU-hours.", "These runs were for 5 cuts of its faces together."]}}